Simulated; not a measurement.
{"formula": "PtAg2Au6", "space_group": "C2/m", "property": "orbital make-up of the electronic states", "method": {"name": "r²SCAN, with Löwdin's projections of the states", "program": "our DFT code", "known_error": "In our tests on 61 crystals, our DFT code and VASP agreed within 0.05 eV on a centre and 1 point on a share nine times in ten, but another choice of orbitals often changes a share by 10 to 60% of itself, and typically moves a centre by 0.1 eV, or by 0.3 for an early metal's d and 0.7 for a metal's p."}, "notes": ["Our DFT code projects the states on free atoms' orbitals, made orthogonal by Löwdin's method, and our own script averages over energy, so counts and shares are approximate.", "A shell's centre is the mean energy of the middle 80% of its filled states, over all its element's atoms, and its marks are the means around their 10% and 90% points. Its count includes its share of the bonds, so a formally empty shell has one too.", "Energies are from the Fermi level, and states are counted down to −12 eV. A shell may have gaps between its marks, so its centre is a mean and needn't be a level. Weight in a distant band can pull a mark far out, and the centre too.", "Densities of states are of both spins, and are converged to about 5%, except beside narrow peaks and in dips. Those at the Fermi level are averaged over about 0.1 eV, so beside a steep edge they take in its tail.", "These states are calculated without spin–orbit coupling, which would split Au 5d and Pt 5d."], "caution": "Some of these results are doubtful; see the notes after them.", "values": {"filled_shells": {"Pt 5d": {"electrons_per_atom": 9.3, "centre_eV": -2.34, "lower_mark_eV": -5.4, "upper_mark_eV": -0.9}, "Ag 4d": {"electrons_per_atom": 9.8, "centre_eV": -4.57, "lower_mark_eV": -6.2, "upper_mark_eV": -2.8}, "Au 5d": {"electrons_per_atom": 9.8, "centre_eV": -4.26, "lower_mark_eV": -6.2, "upper_mark_eV": -2.3}}, "states_at_the_fermi_level_per_eV_per_atom": 0.28, "mean_states_per_eV_per_atom_in_ranges_from_the_fermi_level": {"−1.5 to 0 eV": 0.51, "−0.3 to 0 eV": 0.29, "0 to 0.3 eV": 0.28, "0 to 1.5 eV": 0.27}, "shares_at_the_fermi_level_percent": {"Au 5d": 20, "Pt 5d": 17, "Ag 4d": 4, "the rest": 59}, "states_at_the_fermi_level_per_eV_per_atom_of_its_element": {"Pt 5d": 0.43, "Ag 4d": 0.051, "Au 5d": 0.086}}, "structure": {"cell": {"a": 8.663, "b": 4.898, "c": 7.497, "beta": 101.02}, "sites": [["Pt", "2a", 0, 0, 0], ["Ag", "4i", 0.2223, 0, 0.3338], ["Au", "4i", 0.1084, 0, 0.6686], ["Au", "4i", 0.333, 0, 0.9975], ["Au", "4i", 0.4442, 0, 0.6657]], "relaxed_in": "r²SCAN", "starting_structure": "a calculated one from the Alexandria database"}, "ground_state": {"method": "r²SCAN", "program": "our DFT code", "energy_above_hull_meV_per_atom": 45, "magnetic_order": "none"}, "notes_on_the_results": {"notes": ["Within 1.5 eV of the Fermi level the density of states, per eV and atom and averaged over about 0.1 eV, is highest (1.20) at the lower end of that range. Within 1.5 eV of the Fermi level it is lowest (0.26) at +1.45 eV.", "The rest of the states lies in shells that aren't named, such as most elements' outer s, or in no orbital, as between the atoms. At the Fermi level it is so large that the named shells are a poor description. Most metals' empty p shells aren't projected on, so their neighbours' counts and shares take in part of that weight."]}, "run_times": {"this_property": ["Our DFT code, r²SCAN single point with density of states (9 atoms, 405 k-points, 2,304-point k-mesh for the density of states): 41 s on 16 vCPUs (Intel Xeon)."]}}